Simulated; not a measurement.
{"formula": "ZnBeSe2", "space_group": "Pmn2_1", "property": "effective masses", "method": {"name": "r²SCAN without spin–orbit coupling or phonons, as the bare bands' conductivity masses, averaged over each edge's carriers at 300 K", "program": "The DFT code and BoltzTraP2 26.3.1", "known_error": "In our tests against HSE06 with spin–orbit coupling, r²SCAN's mean masses were 8% off for the electrons of 12 semiconductors and 13% off for the holes of nine, which were mostly too light."}, "notes": ["A carrier's mass is the harmonic mean over directions.", "The distance to the next band is the least at one k-point, among the states within 0.1 eV of the edge.", "Values are capped at 50 mₑ. A heavier mass is only rough, and the interpolation's noise can make it far too light.", "The remaining notes are on the crystal's structure and ground state.", "The gap in r²SCAN is typically 20 to 30% too narrow, by our tests."], "structure": {"cell": {"a": 3.816, "b": 7.675, "c": 5.412}, "sites": [["Zn", "2a", 0, 0.1361, 0], ["Be", "2a", 0, 0.6157, 0.0029], ["Se", "2a", 0, 0.3917, 0.2704], ["Se", "2a", 0, 0.8602, 0.2243]], "relaxed_in": "r²SCAN", "starting_structure": "a calculated one from the Alexandria database"}, "values": {"electron_mass_mₑ": 0.37, "electron_masses_by_direction_mₑ": {"along b": 0.24, "along a": 0.37, "along c": 0.85}, "electron_density_of_states_mass_mₑ": 0.46, "effective_density_of_conduction_states_at_300_K_per_cm3": 7.8e+18, "conduction_bottom_at": "Γ", "distance_to_the_next_conduction_band_eV": 0.05, "hole_mass_mₑ": 0.57, "hole_masses_by_direction_mₑ": {"along a": 0.24, "along c": 0.9, "along b": "over 50"}, "hole_density_of_states_mass_mₑ": 1.6, "effective_density_of_valence_states_at_300_K_per_cm3": 5e+19, "valence_top_at": "Γ", "distance_to_the_next_valence_band_eV": 0.09}, "ground_state": {"method": "r²SCAN", "program": "dft", "energy_above_hull_meV_per_atom": 20, "magnetic_order": "none"}, "notes_on_the_results": {"notes": ["Holes, whose edge lies at Γ: 0.24 mₑ along a, 0.90 along c and 120 along b, with a harmonic mean of 0.57. Their density-of-states mass, with all bands and valleys, is 1.58 mₑ. At the edge's own wavevector, the next band lies 0.16 eV lower. Among the states within 0.1 eV of the edge, that vertical distance falls to about 0.09 eV."]}, "run_times": {"this_property": ["r²SCAN single point with band energies (8 atoms, 60 k-points, bands at 69 k-points): 14 s on 4 vCPUs (AMD EPYC).", "r²SCAN single point with band energies, 5 runs (8 atoms, 60 k-points): from 6 s (bands at 320 k-points) to 12 s (bands at 251 k-points) on 16 vCPUs (AMD EPYC), summing to 48 s.", "BoltzTraP2, band interpolation and Boltzmann transport (8 atoms, 5 bands, 769 irreducible k-points): 34 s on 4 vCPUs (AMD EPYC).", "Together these used 16 vCPU-minutes."]}}